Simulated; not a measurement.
{"formula": "Y8Ga3Te4Se", "space_group": "R-3m", "property": "electric field gradients and quadrupole couplings", "method": {"name": "r²SCAN+rVV10", "program": "dft", "known_error": "In our tests on 74 crystals, 83 quadrupole couplings of various elements lay typically 10% from the measured ones, and within 25% four times in five, though small ones can be far off."}, "notes": ["The gradients are for atoms at rest. Vzz is the tensor's principal value of largest size. A coupling is the size of eQVzz/h, for the isotope's tabulated quadrupole moment Q (Stone, IAEA, INDC(NDS)-0833, 2021). A site's number counts its element's sites in the structure's order.", "Spin–orbit coupling is left out, which can move the gradients at and beside Te. In our tests it moved some heavy elements' by next to nothing, and Bi's in Bi₂Se₃ by over half."], "caution": "Some of these results are doubtful; see the notes after them.", "structure": {"cell": {"a": 8.365, "c": 21.557}, "sites": [["Y", "6c", 0, 0, 0.2436], ["Y", "18h", 0.1639, 0.8361, 0.0917], ["Ga", "9d", 0.5, 0, 0.5], ["Te", "3a", 0, 0, 0], ["Te", "9e", 0.5, 0, 0], ["Se", "3b", 0, 0, 0.5]], "relaxed_in": "r²SCAN+rVV10", "starting_structure": "a calculated one from the Alexandria database"}, "values": {"sites": {"Y1": {"Vzz_1e21_V_per_m2": -0.86, "asymmetry": 0.0}, "Y2": {"Vzz_1e21_V_per_m2": 3.96, "asymmetry": 0.08}, "Ga": {"Vzz_1e21_V_per_m2": 6.81, "asymmetry": 0.49, "Vzz_axis": "at 68° to its shortest bond (to Y)", "isotope": "69Ga", "quadrupole_coupling_size_MHz": 28.2, "highest_NQR_line_MHz": 14.6}, "Te1": {"Vzz_1e21_V_per_m2": 1.63, "asymmetry": 0.0}, "Te2": {"Vzz_1e21_V_per_m2": 5.12, "asymmetry": 0.66}, "Se": {"Vzz_1e21_V_per_m2": 3.08, "asymmetry": 0.0}}}, "ground_state": {"method": "r²SCAN+rVV10", "program": "dft", "energy_above_hull_meV_per_atom": 37, "magnetic_order": "none"}, "notes_on_the_results": {"notes": ["By Löwdin's projections, Ga's p orbital along the axis of Vzz holds 0.79 electrons, and the two across it 0.96 each on average. These counts move charge from anions to cations, so they compare only between sites with like neighbours, and to about 0.03 electron. In our tests an imbalance of under 0.2 electron followed the gradient poorly.", "At Y1, Y2, Te1, Te2 and Se, a coarser mesh of k-points may change the gradient by up to a quarter, or by 0.04 × 10²¹ V/m² where it is small."]}, "run_times": {"this_property": ["r²SCAN+rVV10 single point with electric field gradients, 2 runs (16 atoms): 21 s (448 k-points) and 21 s (6×6×6 k-mesh) on 16 vCPUs (AMD EPYC).", "r²SCAN+rVV10 single point (16 atoms, 8×8×8 k-mesh): 33 s on 16 vCPUs (AMD EPYC).", "Together these used 20 vCPU-minutes."]}}